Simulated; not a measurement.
{"formula": "Rb2CeUO6", "space_group": "Fm-3m", "property": "relaxed structure and formation energy", "method": {"name": "r²SCAN", "program": "dft", "known_error": "On compounds of Pa to Cm in our tests, with or without rVV10, it missed over 50 measured formation enthalpies by 0.07 to 0.08 eV per atom and 147 volumes by 2.2% on average. Its competing phases and elements may have used any of our builds. Put on one zero, their energies agreed within 0.13 meV per atom in nine of ten, but about one magnetic run in fifty ended in another state."}, "notes": ["A learned potential took the relaxation's first steps, and DFT finished it. No distortion of lower symmetry was looked for, except any that an order of spins or orbitals brings, so the crystal may be unstable against one.", "The values with spin–orbit coupling rest on a further run, with no atom moved. All the others leave it out. With Pa to Cm we haven't tested the coupling's effect on the formation energy against measurement, and it can differ much between functionals and between programs.", "The hull is built from a list of measured and predicted phases of these elements, in the same method. Most of those were relaxed by a learned potential and then loosely by DFT, which in a few left the potential's cell as it was.", "In our tests the cohesive energies of Th to Cm missed by up to 1 eV per atom.", "The formation energy is relative to bcc Rb, fcc Ce, α-U and O₂ molecules.", "Our list of phases has no other structure of this formula, so none was compared.", "Uranium has no stable isotope, so this crystal is radioactive.", "Where empty 5f levels set the gap, that in r²SCAN can be far narrower than a hybrid functional's, and we haven't tested it against measurement.", "With spin–orbit coupling a gap in r²SCAN is usually too narrow, so it needn't be nearer the real one than the gap without."], "values": {"formation_energy_eV_per_atom": -3.068, "energy_above_hull_meV_per_atom": 37, "cohesive_energy_eV_per_atom": 5.87, "band_gap_eV": 2.08, "gap_is_direct": true, "least_direct_gap_eV": 2.08, "density_g_per_cm3": 6.49, "volume_Å3_per_atom": 16.5, "magnetic_order": "none", "formation_energy_with_spin_orbit_eV_per_atom": -3.095, "band_gap_with_spin_orbit_eV": 1.6, "least_direct_gap_with_spin_orbit_eV": 1.6, "dimensions_of_bonding": 3, "is_polar": false, "nearest_neighbours_Å": {"U–O": 2.09, "Ce–O": 2.26, "Rb–O": 3.08}, "neighbours": {"Rb": "12 O at 3.08 Å [RbO₁₂ cuboctahedron]", "Ce": "6 O at 2.26 Å [CeO₆ octahedron]", "U": "6 O at 2.09 Å [UO₆ octahedron]", "O": "1 U at 2.09 Å, 1 Ce at 2.26 Å and 4 Rb at 3.08 Å"}, "shortest_distances_of_other_pairs_Å": {"Rb–Ce": 3.77, "Rb–U": 3.77}, "lowest_mixture_of_other_formulas": [{"formula": "Rb2UO4", "space_group": "I4/mmm", "share_of_atoms": 0.7, "formation_energy_eV_per_atom": -2.842, "structure_is_from": "the Materials Project"}, {"formula": "CeO2", "space_group": "Fm-3m", "share_of_atoms": 0.3, "formation_energy_eV_per_atom": -3.718, "structure_is_from": "the Materials Project"}], "energy_above_that_mixture_meV_per_atom": 37}, "structure": {"cell": {"a": 8.707}, "sites": [["Rb", "8c", 0.25, 0.25, 0.25], ["Ce", "4a", 0, 0, 0], ["U", "4b", 0.5, 0.5, 0.5], ["O", "24e", 0.2599, 0, 0]], "relaxed_in": "r²SCAN", "before_relaxation": {"source": "a calculated one from the Alexandria database", "space_group": "Fm-3m", "cell": {"a": 8.769}, "sites": [["Rb", "8c", 0.25, 0.25, 0.25], ["Ce", "4a", 0, 0, 0], ["U", "4b", 0.5, 0.5, 0.5], ["O", "24e", 0.26, 0, 0]]}}, "notes_on_the_results": {"notes": ["Through its 6 O, Ce shares corners with 6 U. Through its 6 O, U shares corners with 6 Ce. That count leaves out Rb.", "No moments survive from a start with parallel spins.", "The band gap is direct, at Γ."]}, "run_times": {"relaxation_and_ground_state": ["The learned potential PET-OMat, first guess at the structure, which DFT may not use (10 atoms): 18 s on 4 vCPUs (Intel Xeon).", "r²SCAN single point, 3 runs (10 atoms): from 9 s (6×6×6 k-mesh) to 11 s (4×4×4 k-mesh, spin-polarised) on 4 vCPUs (Intel Xeon), summing to 29 s.", "r²SCAN relaxation (10 atoms, 4×4×4 k-mesh, 4 steps): 21 s on 4 vCPUs (Intel Xeon).", "r²SCAN single point with band energies, 2 runs (10 atoms, 4×4×4 k-mesh): 7 s (bands at 2 k-points) and 12 s (bands at 32 k-points) on 4 vCPUs (Intel Xeon).", "r²SCAN+SOC single point with band energies (10 atoms, 4×4×4 k-mesh, bands at 7 k-points): 18 s on 4 vCPUs (Intel Xeon).", "r²SCAN+SOC single point with band energies (10 atoms, 4×4×4 k-mesh, with a search for the band edges over many further k-points): 8 s on 16 vCPUs (Intel Xeon).", "Together these used 9.1 vCPU-minutes."]}}